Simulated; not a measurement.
{"formula": "NaAg2AcF8", "space_group": "I422", "property": "band gap", "method": {"name": "HSE06, without phonons or spin–orbit coupling, but for the values that name the coupling", "program": "dft", "known_error": "We have no test on such magnets, and in our tests on 44 magnetic insulators of 3d metals HSE06 missed the measured gap by 0.7 eV on average."}, "notes": ["Whether the gap is direct is judged in the zone of the magnetic cell, which is twice as large as the crystal's primitive cell and folds its bands.", "That is with the moments along c, and is only an estimate, since a magnet's band edges may be other states in the two methods.", "The remaining notes are on the crystal's structure and ground state.", "r²SCAN can choose the wrong magnetic order, or give one to a crystal that really has none."], "structure": {"cell": {"a": 5.693, "c": 11.228}, "sites": [["Na", "2a", 0, 0, 0], ["Ag", "4d", 0, 0.5, 0.25], ["Ac", "2b", 0, 0, 0.5], ["F", "16k", 0.192, 0.3136, 0.6218]], "relaxed_in": "r²SCAN", "starting_structure": "a calculated one, made by putting other elements into a structure from the Materials Project or the Crystallography Open Database and relaxing it with the learned potential PET-OMat"}, "values": {"band_gap_eV": 3.12, "gap_type": "indirect", "least_direct_gap_eV": 3.2, "band_gap_with_spin_orbit_eV": 3.06, "sizes_of_the_largest_moments_within_atomic_spheres_μB": {"Ag": 0.62}}, "ground_state": {"method": "r²SCAN", "program": "dft", "energy_above_hull_meV_per_atom": 27, "band_gap_eV": 1.35, "band_gap_with_spin_orbit_eV": 1.3, "magnetic_order": "antiferromagnetic"}, "notes_on_the_results": {"notes": ["The gap with spin–orbit coupling is HSE06's, less the 0.06 eV that the coupling takes from the gap in r²SCAN on this structure."]}, "run_times": {"this_property": ["HSE06 single point with band energies (24 atoms, 18 k-points, bands at 2 k-points, spin-polarised): 43 s on 32 vCPUs (Intel Xeon)."]}}